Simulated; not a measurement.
{"formula": "Sr2NbVO6", "space_group": "I4/m", "property": "relaxed structure and formation energy", "method": {"name": "r²SCAN+U (U = 1 eV on V)", "program": "dft", "known_error": "On oxides and halides with a U in our tests, it missed measured formation enthalpies by 0.03 eV per atom and volumes by 1% on average. Its competing phases and elements may have used any of our builds. Put on one zero, their energies agreed within 0.13 meV per atom in nine of ten, but about one magnetic run in fifty ended in another state."}, "notes": ["A learned potential took the relaxation's first steps, and DFT finished it. No distortion of lower symmetry was looked for, except any that an order of spins or orbitals brings, so the crystal may be unstable against one.", "The hull is built from a list of measured and predicted phases of these elements, in the same method. Most of those were relaxed by a learned potential and then loosely by DFT, which in a few left the potential's cell as it was.", "The energies of the metals with a U, and of O₂, F₂ and Cl₂, each have a shift that is fitted to measured formation enthalpies.", "A label such as O1 counts that element's sites, in the structure's order.", "The formation energy is relative to fcc Sr (ferromagnetic in r²SCAN, unlike the real metal; the moments lower that metal by about 8 meV per Sr atom), bcc Nb, V's fitted energy and O₂'s fitted energy.", "Its gap is called direct or indirect in the zone of the magnetic cell, which is twice as large as the crystal's primitive cell and folds its bands.", "In our tests on oxides, the gap in r²SCAN with a U missed measured ones by 0.5 eV on average, and was about as often too wide as too narrow.", "r²SCAN+U can choose the wrong magnetic order, or give one to a crystal that really has none.", "With a U, an order of the d orbitals can distort a crystal far more than it really does."], "caution": "Some of these results are doubtful; see the notes after them.", "values": {"formation_energy_eV_per_atom": -3.176, "energy_above_hull_meV_per_atom": 0, "band_gap_eV": 0.53, "gap_is_direct": false, "least_direct_gap_eV": 0.63, "density_g_per_cm3": 5.54, "volume_Å3_per_atom": 12.43, "magnetic_order": "antiferromagnetic", "kind_of_order_is_decided_in_this_method": true, "net_moment_μB_per_formula_unit": 0.0, "dimensions_of_bonding": 3, "is_polar": false, "nearest_neighbours_Å": {"Nb–O": 1.98, "V–O": 1.98, "Sr–O": 2.63}, "neighbours": {"Sr": "12 O (4 at 2.63, 4 at 2.77 and 4 at 3.02 Å) [SrO₁₂ cuboctahedron]", "Nb": "6 O (2 at 1.98 and 4 at 1.99 Å) [NbO₆ octahedron]", "V": "6 O (4 at 1.98 and 2 at 2.06 Å) [VO₆ octahedron]", "O1": "1 Nb at 1.98 Å, 1 V at 2.06 Å (Nb–O–V 180°) and 4 Sr at 2.77 Å", "O2": "1 V at 1.98 Å, 1 Nb at 1.99 Å (V–O–Nb 164°) and 4 Sr (2 at 2.63 and 2 at 3.02 Å)"}, "shortest_distances_of_other_pairs_Å": {"Sr–Nb": 3.43, "Sr–V": 3.43, "Sr–Sr": 3.92, "Nb–V": 3.92}, "lowest_mixture_of_other_formulas": [{"formula": "Sr5Nb4O15", "space_group": "P-3c1", "share_of_atoms": 0.533, "formation_energy_eV_per_atom": -3.308, "structure_is_from": "the Materials Project"}, {"formula": "SrV2O4", "space_group": "Pmmn", "share_of_atoms": 0.311, "formation_energy_eV_per_atom": -2.745, "structure_is_by_analogy": true}, {"formula": "Sr4NbVO8", "space_group": "Cmmm", "share_of_atoms": 0.156, "formation_energy_eV_per_atom": -3.152, "structure_is_by_analogy": true}], "energy_above_that_mixture_meV_per_atom": -67}, "structure": {"cell": {"a": 5.546, "c": 8.082}, "sites": [["Sr", "4d", 0, 0.5, 0.25], ["Nb", "2a", 0, 0, 0], ["V", "2b", 0, 0, 0.5], ["O", "4e", 0, 0, 0.2454], ["O", "8h", 0.2149, 0.2863, 0]], "relaxed_in": "r²SCAN+U (U = 1 eV on V)", "before_relaxation": {"source": "a calculated one from the Alexandria database", "space_group": "C2/m", "cell": {"a": 9.811, "b": 5.673, "c": 5.728, "beta": 125.45}, "sites": [["Sr", "4i", 0.2485, 0, 0.7443], ["Nb", "2a", 0, 0, 0], ["V", "2d", 0, 0.5, 0.5], ["O", "4i", 0.2495, 0, 0.1933], ["O", "8j", 0.0291, 0.2486, 0.2765]]}}, "notes_on_the_results": {"notes": ["The crystal's relaxation began in space group C2/m with 10 atoms in the primitive cell, and ended within 0.03 Å of the higher symmetry of space group I4/m.", "Through its 12 O, Sr shares faces with 6 Sr, 4 Nb and 4 V, and corners with 12 Sr. Through its 6 O, Nb shares faces with 8 Sr, and corners with 6 V. Through its 6 O, V shares faces with 8 Sr, and corners with 6 Nb.", "Another structure of this formula, one from Alexandria in space group P2_1/c, is level with the crystal, and has nearly the same volume.", "Against the structure on which the magnetic orders were first compared, the lowest one's relaxation strains the crystal by up to 1.7% and shifts atoms by up to 0.21 Å.", "Occupations of the d shells' natural orbitals, out of 1 for each spin, with U = 1 eV on V: V, majority 0.96 × 2, 0.28, 0.22, 0.15 and minority 0.23, 0.20, 0.12, 0.09 × 2.", "The electrons with a U may settle in several states, and this is the lowest that a search found in this cell. The orbitals with a U have less symmetry than the starting structure, and the atoms were free to follow."]}, "run_times": {"relaxation_and_ground_state": ["The learned potential PET-OMat, first guess at the structure, which DFT may not use (10 atoms): 16 s on 4 vCPUs (AMD EPYC).", "r²SCAN+U single point, 14 runs: from 11 s (10 atoms, 144 k-points, light settings) to 40 s (10 atoms, 4×4×4 k-mesh, spin-polarised) on 4 vCPUs (AMD EPYC), summing to 4.5 min.", "r²SCAN+U single point, 11 runs (spin-polarised): from 10 s (20 atoms, 72 k-points, light settings) to 35 s (40 atoms, 50 k-points, light settings) on 16 vCPUs (AMD EPYC), summing to 3.8 min.", "r²SCAN+U search for the lowest filling of the orbitals, 3 runs (spin-polarised, light settings): from 30 s (20 atoms, 12 k-points) to 2.0 min (10 atoms, 3×3×3 k-mesh) on 4 vCPUs (AMD EPYC), summing to 3.9 min.", "r²SCAN+U relaxation, 7 runs: from 13 s (10 atoms, 300 k-points, 2 steps) to 59 s (20 atoms, 72 k-points, spin-polarised, 10 steps) on 16 vCPUs (AMD EPYC), summing to 3.8 min.", "r²SCAN+U single point with band energies, 2 runs (20 atoms, 150 k-points, spin-polarised): 32 s (bands at 74 k-points) and 57 s (bands at 275 k-points) on 16 vCPUs (AMD EPYC).", "Together these used 3.0 vCPU-hours."]}}